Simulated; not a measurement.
{"formula": "SrPtIn2", "space_group": "Cmcm", "property": "phonon-limited electrical resistivity", "method": {"name": "Harmonic phonons and their coupling to the electrons by linear response in r²SCAN, without spin–orbit coupling, and then the Boltzmann equation, whose result our own script scales to the converged plasma energy", "program": "dft", "known_error": "In our tests it gave 0.35 to 1.6 times the measured resistivities of 37 compounds, and typically 0.85 times."}, "notes": ["The mesh of phonons stands for a supercell 11 Å wide. The electrons' smearing of 0.4 eV, with which the phonons were calculated, can hide a weak charge-density wave. For the sums over the Fermi surface, the phonons and their coupling were interpolated onto a much denser mesh.", "The resistivity that is given without an axis is the inverse of the conductivity's mean over directions, the mean free path is a mean too, and the plasma energy a root mean square.", "The mean free path isn't scaled to the converged plasma energy, and its convergence with the mesh for the Fermi surface wasn't checked. With an eighth of the points on the mesh for the Fermi surface, the resistivity comes out within 1%, and the wire's differs by under 1%. The full mesh's density of states is within 3% of the converged one. The phonons' own mesh wasn't refined. At q = (0, 0, 0.5), q = (0, 1, 0), q = (0.5, 0.5, 0) and q = (0.5, 0.5, 0.5) in the reciprocal axes of the cell that is given, where a distortion would double the primitive cell, the phonons are merely interpolated, so an instability there could be missed.", "Spin–orbit coupling is left out, which may matter with Pt.", "In our tests on 20 superconductors, λ in r²SCAN was typically 1.5 times the value inferred from experiment."], "values": {"resistivity_300K_microohm_cm": 22, "resistivity_by_axis_300K_microohm_cm": {"a": 21, "b": 35, "c": 16}, "resistivity_rise_300K_percent_per_K": 0.34, "resistivity_77K_microohm_cm": 4.5, "resistivity_of_8nm_wire_along_best_of_three_axes_300K_microohm_cm": 31, "current_weighted_mean_free_path_300K_nm": 9.5, "drude_lifetime_300K_fs": 12, "electronic_thermal_conductivity_by_wiedemann_franz_300K_W_per_m_K": 34, "plasma_energy_eV": 4.3, "plasma_energy_by_axis_eV": {"a": 4.3, "b": 3.4, "c": 5.0}, "root_mean_square_fermi_speed_1e6_m_per_s": 0.65, "states_of_both_spins_at_fermi_level_per_eV_per_atom": 0.4, "electron_phonon_coupling_lambda": 0.33, "transport_electron_phonon_coupling": 0.33, "phonon_energy_below_which_half_of_the_transport_coupling_lies_meV": 10, "phonon_energy_below_which_half_of_the_resistivity_at_77K_lies_meV": 9.4}, "structure": {"cell": {"a": 4.492, "b": 11.007, "c": 7.953}, "sites": [["Sr", "4c", 0, 0.0606, 0.25], ["Pt", "4c", 0, 0.7796, 0.25], ["In", "8f", 0, 0.3469, 0.0542]], "relaxed_in": "r²SCAN", "starting_structure": "a calculated one from the Materials Project"}, "ground_state": {"method": "r²SCAN", "program": "dft", "energy_above_hull_meV_per_atom": 0, "magnetic_order": "none"}, "notes_on_the_results": {"notes": ["In μΩ cm, the resistivity is 1207 times the transport coupling, λ_tr, over the square of the plasma energy in eV, times 0.98 for how fully 300 K excites the phonons, and times 1.01 for the rest: the current favours the states that scatter least, and the bands change within kT of the Fermi level. The rise with temperature and the value at 77 K are by Ziman's formula, which at 77 K lay 10 to 80% above the full Boltzmann equation in our tests.", "The wire is a square one along c, the best of three directions at right angles, whose walls scatter every electron diffusely. Wires in other directions may differ: in our two tests on cubic metals, they gave up to 7% more in NiAl, and about twice as much in ReO₃."]}, "run_times": {"this_property": ["r²SCAN single point, 2 runs (8 atoms): 7 s (48 k-points) and 20 s (480 k-points) on 4 vCPUs (AMD EPYC).", "r²SCAN relaxation, 2 runs (8 atoms, 4 steps): 11 s (240 k-points) and 35 s (480 k-points) on 16 vCPUs.", "r²SCAN DFPT electron–phonon coupling with its ground state, Boltzmann resistivity and Eliashberg equations (8 atoms, 162 k-points, 6-point q-mesh, 3,072-point fine k- and q-mesh): 39 min on 60 vCPUs (Intel Xeon).", "Together these used 40 vCPU-hours."]}}